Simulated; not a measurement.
{"material": "VPt₂ on Si(110)", "family": "metallic compounds on silicon and germanium", "design": {"semiconductor": "Si", "face": "(110)", "contact": "VPt2"}, "name": "VPt₂ on Si(110)", "semiconductor": "Si", "semiconductor_face": "(110)", "contact": "VPt2", "contact_structure": "relaxed from COD 1538092", "contact_space_group": "Immm", "spin": "none, so any magnetic order is left out", "terminating_element": null, "segregated_element": null, "method": "Periodic cells of alternating semiconductor and contact, each with two interfaces and its own orientation of the contact, which takes the strain. The learned potential PET-MAD chose each cell's endings and arrangement. Our DFT code then relaxed all but the semiconductor's middle in r²SCAN (PAW, 480 eV). A barrier joins r²SCAN's Fermi level to the bulk's HSE06 band edges through the electrostatic potential in that middle, with spin–orbit coupling in the valence edge. It and the interface energy are means of the cell's two interfaces. The interface energy is against the bulk semiconductor and the strained contact, whose strain energy is the learned potential's, at the chemical potentials given, which are in the middle of any range that is left free, and against the pure element for any added atoms. That with no reservoir has each cell at the potentials that favour it least, of those that the two crystals allow. A relaxation has settled once its forces are under 0.12 eV/Å and the next step promises under 0.03 eV, or once they are under 0.35 eV/Å and two steps have gained under 0.03 eV.", "check_against_measurements": {"summary": "This method failed its comparison with measurements on such contacts. Against published barriers of 12 compound contacts on Si and Ge, half of them sputtered nitrides and most with one reading, it was 0.30 eV off (root mean square). The difference between two contacts was 0.36 eV off, which is worse than the 0.26 eV of predicting none, and had the right sign in only 7 of 18 pairs that differ by 0.2 eV or more. Three of the nitrides, including the worst miss, had an amorphous layer at the interface, which the calculation lacks, but it fails without them too. SiGe and interface energies are unchecked. So these values are this method's, and aren't known to be a real contact's.", "properties": {}}, "notes": ["every interface is clean and at 0 K; the search lets the outer 3 to 4 Å of each crystal mix, which for a reactive metal can take up most or all of the contact, as that may be only 11 Å thick", "the search is short and can miss the lowest arrangement, and the barriers have no image lowering or band bending", "the k-mesh is shifted to leave out the zone's centre, so states at a band's very edge aren't sampled; a negative barrier means that the Fermi level lies in the band, and its size is rough", "VASP supplied the band edges' small steps from the k-mesh to the true extrema, and the spin–orbit shift"], "caution": "Some of these results are doubtful; see the notes after them.", "electron_barrier_eV": 0.64, "hole_barrier_eV": 0.48, "hse06_band_gap_eV": 1.12, "interface_energy_J_per_m2": -0.72, "interface_energy_with_no_reservoir_J_per_m2": 0.14, "values_are": "means over the cells", "cells_without_a_result": 0, "barrier_standard_error_eV": 0.14, "barrier_standard_error_is": "from the difference between a cell's two interfaces", "chemical_potentials_against_the_elements_eV": {"Si": 0.0, "V": -0.9, "Pt": -0.45}, "cells": [{"contact_face": "(001)", "contact_strains_percent": [1.4, -0.0], "area_angstrom2": 62.8, "formula": "Pt51Si75V18", "electron_barrier_eV": 0.71, "hole_barrier_eV": 0.4, "interface_energy_J_per_m2": -0.71, "rough_electron_barriers_at_the_semiconductors_upper_and_lower_faces_from_the_field_in_its_middle_eV": [0.57, 0.86], "depth_of_the_deepest_atom_whose_bonding_differs_from_the_bulks_angstrom": 3.9, "k_mesh": [4, 4, 1], "largest_force_eV_per_angstrom": 0.062, "relaxation_settled": true, "thickest_mixed_layer_angstrom": 4.4, "contact_atoms": 69, "contact_atoms_over_3.6_angstrom_from_the_semiconductors": 27, "structure_from_the_learned_potential": {"lattice_angstrom": [[3.846, 5.44, 0.0], [-7.693, 5.44, 0.0], [3.612, -2.555, 39.19]], "species": ["V", "V", "V", "V", "V", "V", "Si", "Pt", "Pt", "Pt", "Pt", "Si", "Pt", "Si", "Pt", "Si", "Pt", "Pt", "Si", "Si", "Pt", "Pt", "Si", "Pt", "Pt", "Pt", "Si", "Si", "Si", "Si", "Si", "Si", "Si", "Si", "Si", "Si", "Si", "Si", "Si", "Si", "Si", "Si", "Si", "Si", "Si", "Si", "Si", "Si", "Si", "Si", "Si", "Si", "Si", "Si", "Si", "Si", "Si", "Si", "Si", "Si", "Si", "Si", "Si", "Si", "Si", "Si", "Si", "Si", "Si", "Si", "Si", "Si", "Si", "Si", "Si", "Si", "Si", "Si", "Si", "Si", "Si", "Si", "Si", "Si", "Pt", "Pt", "Si", "Si", "Si", "Si", "Si", "Pt", "Si", "Pt", "Pt", "Pt", "Pt", "Si", "Si", "Si", "Pt", "Si", "Pt", "Pt", "Pt", "Pt", "Pt", "Pt", "V", "V", "V", "V", "V", "V", "Pt", "Pt", "Pt", "Pt", "Pt", "Pt", "Pt", "Pt", "Pt", "Pt", "Pt", "Pt", "V", "V", "V", "V", "V", "V", "Pt", "Pt", "Pt", "Pt", "Pt", "Pt", "Pt", "Pt", "Pt", "Pt", "Pt", "Pt"], "cartesian_positions_angstrom": [[-1.222, 4.046, -15.38], [-3.882, 3.046, -15.198], [-5.13, 6.787, -15.202], [-2.624, 7.657, -15.169], [1.307, 4.909, -15.125], [0.037, 0.352, -15.125], [-1.9, 1.934, -14.022], [-5.623, 4.506, -13.738], [-4.566, 9.032, -13.702], [-0.741, 6.04, -13.673], [0.454, 2.721, -13.68], [-2.805, 4.628, -13.586], [-3.786, 6.597, -12.882], [-1.797, 7.933, -12.523], [2.942, 6.017, -12.38], [-6.185, 6.396, -12.362], [-3.259, 2.682, -12.171], [0.645, 4.636, -11.591], [-0.913, 2.896, -11.359], [-5.016, 8.947, -11.297], [-2.188, 5.072, -11.067], [-2.711, 9.825, -10.924], [-3.278, 7.228, -10.442], [-1.082, 7.648, -9.886], [-5.544, 6.87, -9.889], [1.834, 6.838, -9.822], [-4.204, 4.657, -9.835], [-0.178, 5.46, -9.536], [0.029, 0.352, -9.304], [-1.944, 2.61, -7.791], [-5.758, 8.135, -7.85], [-1.884, 8.196, -7.683], [-0.041, 4.025, -7.677], [-3.848, 9.552, -7.626], [-3.81, 4.065, -7.593], [-1.905, 6.794, -5.784], [-5.772, 6.844, -5.824], [-1.929, 1.355, -5.783], [-3.844, 5.49, -5.742], [0.003, 0.023, -5.727], [0.006, 5.415, -5.777], [-3.846, 4.08, -3.846], [-3.846, 9.519, -3.846], [0.0, 4.08, -3.846], [-1.923, 8.159, -3.846], [1.923, 2.72, -3.846], [-1.923, 2.72, -3.846], [-1.923, 6.8, -1.923], [-5.77, 6.8, -1.923], [-1.923, 1.36, -1.923], [-3.846, 5.44, -1.923], [0.0, 0.0, -1.923], [0.0, 5.44, -1.923], [-3.846, 4.08, 0.0], [-3.846, 9.519, 0.0], [0.0, 4.08, 0.0], [-1.923, 8.159, 0.0], [1.923, 2.72, 0.0], [-1.923, 2.72, 0.0], [-1.923, 6.8, 1.923], [-5.77, 6.8, 1.923], [-1.923, 1.36, 1.923], [-3.846, 5.44, 1.923], [0.0, 0.0, 1.923], [0.0, 5.44, 1.923], [-3.846, 4.08, 3.846], [-3.846, 9.519, 3.846], [0.0, 4.08, 3.846], [-1.923, 8.159, 3.846], [1.923, 2.72, 3.846], [-1.923, 2.72, 3.846], [-1.937, 6.801, 5.78], [-5.788, 6.732, 5.753], [-1.912, 1.429, 5.829], [-3.836, 5.391, 5.826], [-0.044, -0.037, 5.788], [0.021, 5.509, 5.697], [-3.812, 9.392, 7.686], [0.017, 4.28, 7.649], [-3.808, 4.052, 7.806], [-1.75, 7.974, 7.833], [-5.802, 8.105, 7.667], [-1.731, 2.743, 7.917], [-0.54, 0.612, 8.749], [-0.506, 6.1, 9.157], [1.789, 4.476, 9.513], [-6.263, 6.868, 9.682], [-4.053, 5.385, 9.761], [-2.48, 7.097, 10.011], [-1.567, 2.915, 10.49], [1.214, 6.325, 10.875], [0.625, 2.71, 11.542], [2.742, 4.059, 11.638], [-5.622, 5.637, 11.65], [-0.93, 6.511, 11.837], [-2.995, 4.414, 11.719], [-2.837, 8.522, 11.838], [-0.881, 4.308, 12.896], [-4.218, 7.0, 12.991], [-0.678, 8.565, 13.126], [1.745, 5.606, 13.134], [0.19, 0.814, 13.122], [-2.395, 2.668, 14.207], [-4.674, 8.922, 14.295], [-6.009, 4.641, 14.291], [0.37, 2.898, 14.355], [-3.329, 5.357, 14.387], [-0.778, 6.38, 14.472], [-0.324, 0.577, 15.728], [-2.807, 7.75, 15.792], [-5.29, 6.86, 15.792], [1.113, 5.118, 15.856], [-4.237, 3.257, 15.938], [-1.381, 4.249, 15.966], [-4.716, 9.168, 17.032], [-0.849, 6.463, 17.143], [0.441, 2.788, 17.04], [-6.052, 4.67, 17.026], [-3.435, 5.513, 17.098], [-2.151, 1.949, 17.008], [-5.355, 6.898, 18.537], [-1.496, 4.163, 18.583], [-0.244, 0.567, 18.562], [-2.801, 7.82, 18.555], [-4.085, 3.292, 18.587], [1.064, 5.076, 18.576], [-6.019, 4.631, 19.893], [-2.16, 1.914, 19.914], [-4.718, 9.168, 19.902], [-3.423, 5.541, 19.915], [-0.864, 6.456, 19.941], [0.419, 2.817, 19.915], [-5.361, 6.889, 21.222], [-1.505, 4.178, 21.266], [-0.225, 0.551, 21.262], [-2.804, 7.808, 21.259], [-4.07, 3.281, 21.271], [1.046, 5.092, 21.271], [-5.999, 4.593, 22.763], [-2.145, 1.916, 22.785], [-4.742, 9.178, 22.777], [-3.422, 5.53, 22.771], [-0.874, 6.478, 22.762], [0.393, 2.829, 22.807]]}, "structure_relaxed_in_r2scan": {"lattice_angstrom": [[3.846, 5.44, 0.0], [-7.693, 5.44, 0.0], [3.636, -2.406, 39.24]], "species": ["V", "V", "V", "V", "V", "V", "Si", "Pt", "Pt", "Pt", "Pt", "Si", "Pt", "Si", "Pt", "Si", "Pt", "Pt", "Si", "Si", "Pt", "Pt", "Si", "Pt", "Pt", "Pt", "Si", "Si", "Si", "Si", "Si", "Si", "Si", "Si", "Si", "Si", "Si", "Si", "Si", "Si", "Si", "Si", "Si", "Si", "Si", "Si", "Si", "Si", "Si", "Si", "Si", "Si", "Si", "Si", "Si", "Si", "Si", "Si", "Si", "Si", "Si", "Si", "Si", "Si", "Si", "Si", "Si", "Si", "Si", "Si", "Si", "Si", "Si", "Si", "Si", "Si", "Si", "Si", "Si", "Si", "Si", "Si", "Si", "Si", "Pt", "Pt", "Si", "Si", "Si", "Si", "Si", "Pt", "Si", "Pt", "Pt", "Pt", "Pt", "Si", "Si", "Si", "Pt", "Si", "Pt", "Pt", "Pt", "Pt", "Pt", "Pt", "V", "V", "V", "V", "V", "V", "Pt", "Pt", "Pt", "Pt", "Pt", "Pt", "Pt", "Pt", "Pt", "Pt", "Pt", "Pt", "V", "V", "V", "V", "V", "V", "Pt", "Pt", "Pt", "Pt", "Pt", "Pt", "Pt", "Pt", "Pt", "Pt", "Pt", "Pt"], "cartesian_positions_angstrom": [[-1.354, 3.928, -15.418], [-3.859, 2.953, -15.244], [-5.168, 6.714, -15.266], [-2.556, 7.614, -15.241], [1.31, 4.815, -15.229], [0.045, 0.293, -15.178], [-1.775, 1.784, -14.058], [-5.618, 4.413, -13.827], [-4.543, 8.995, -13.747], [-0.82, 5.76, -13.684], [0.516, 2.722, -13.785], [-2.852, 4.292, -13.412], [-3.657, 6.466, -13.068], [-1.671, 7.843, -12.637], [3.055, 5.98, -12.275], [-6.058, 6.388, -12.534], [-3.181, 2.189, -12.164], [0.57, 4.512, -11.537], [-0.95, 2.788, -11.21], [-4.978, 9.063, -11.391], [-2.289, 4.938, -11.078], [-2.641, 9.889, -10.999], [-3.451, 7.153, -10.699], [-1.303, 7.544, -9.987], [-5.689, 7.049, -9.997], [1.903, 6.742, -9.656], [-4.265, 4.446, -9.887], [-0.222, 5.468, -9.536], [0.11, 0.256, -9.269], [-1.94, 2.65, -7.723], [-5.786, 8.154, -7.841], [-1.897, 8.144, -7.709], [-0.042, 4.057, -7.652], [-3.845, 9.498, -7.584], [-3.85, 4.058, -7.592], [-1.915, 6.796, -5.777], [-5.778, 6.85, -5.825], [-1.932, 1.35, -5.757], [-3.853, 5.491, -5.744], [0.006, 0.023, -5.721], [-0.003, 5.431, -5.754], [-3.846, 4.08, -3.846], [-3.846, 9.519, -3.846], [0.0, 4.08, -3.846], [-1.923, 8.159, -3.846], [1.923, 2.72, -3.846], [-1.923, 2.72, -3.846], [-1.923, 6.8, -1.923], [-5.77, 6.8, -1.923], [-1.923, 1.36, -1.923], [-3.846, 5.44, -1.923], [0.0, 0.0, -1.923], [0.0, 5.44, -1.923], [-3.846, 4.08, 0.0], [-3.846, 9.519, 0.0], [0.0, 4.08, 0.0], [-1.923, 8.159, 0.0], [1.923, 2.72, 0.0], [-1.923, 2.72, 0.0], [-1.923, 6.8, 1.923], [-5.77, 6.8, 1.923], [-1.923, 1.36, 1.923], [-3.846, 5.44, 1.923], [0.0, 0.0, 1.923], [0.0, 5.44, 1.923], [-3.846, 4.08, 3.846], [-3.846, 9.519, 3.846], [0.0, 4.08, 3.846], [-1.923, 8.159, 3.846], [1.923, 2.72, 3.846], [-1.923, 2.72, 3.846], [-1.978, 6.845, 5.833], [-5.777, 6.721, 5.758], [-1.982, 1.294, 5.655], [-3.833, 5.371, 5.849], [-0.055, -0.024, 5.753], [-0.071, 5.455, 5.74], [-3.933, 9.561, 7.702], [-0.087, 4.053, 7.6], [-3.828, 3.995, 7.828], [-1.979, 8.207, 7.814], [-5.818, 8.106, 7.653], [-1.881, 2.575, 7.569], [-0.752, 0.906, 8.916], [-0.632, 5.011, 9.659], [2.09, 4.325, 9.582], [-6.304, 6.989, 9.746], [-3.793, 5.317, 9.82], [-2.178, 6.995, 9.835], [-1.359, 2.964, 10.641], [1.339, 6.254, 10.866], [0.799, 2.824, 11.72], [2.982, 4.143, 11.766], [-5.478, 5.718, 11.592], [-0.769, 6.555, 11.833], [-2.969, 4.25, 11.828], [-2.611, 8.561, 11.634], [-0.862, 4.421, 13.037], [-4.013, 7.136, 12.874], [-0.713, 8.574, 13.224], [1.972, 5.756, 13.166], [0.379, 0.93, 13.189], [-2.361, 2.725, 14.257], [-4.634, 8.95, 14.28], [-5.968, 4.702, 14.309], [0.406, 2.988, 14.438], [-3.308, 5.486, 14.395], [-0.715, 6.431, 14.489], [-0.312, 0.649, 15.765], [-2.769, 7.838, 15.78], [-5.258, 6.945, 15.803], [1.177, 5.228, 15.821], [-4.203, 3.332, 15.953], [-1.402, 4.327, 15.987], [-4.7, 9.233, 17.011], [-0.835, 6.534, 17.146], [0.444, 2.879, 17.076], [-6.029, 4.74, 17.032], [-3.423, 5.601, 17.102], [-2.133, 2.022, 17.04], [-5.347, 6.981, 18.529], [-1.491, 4.237, 18.581], [-0.224, 0.63, 18.572], [-2.793, 7.889, 18.556], [-4.075, 3.37, 18.587], [1.091, 5.143, 18.581], [-6.016, 4.696, 19.889], [-2.164, 1.981, 19.903], [-4.7, 9.237, 19.904], [-3.413, 5.615, 19.911], [-0.842, 6.532, 19.937], [0.431, 2.889, 19.936], [-5.358, 6.956, 21.218], [-1.498, 4.262, 21.262], [-0.215, 0.618, 21.27], [-2.789, 7.874, 21.258], [-4.058, 3.351, 21.276], [1.062, 5.16, 21.276], [-5.998, 4.644, 22.768], [-2.116, 1.996, 22.758], [-4.746, 9.209, 22.791], [-3.42, 5.618, 22.74], [-0.849, 6.526, 22.765], [0.401, 2.912, 22.786]]}}, {"contact_face": "(001)", "contact_strains_percent": [1.4, -0.0], "area_angstrom2": 41.8, "formula": "Pt34Si48V12", "electron_barrier_eV": 0.57, "hole_barrier_eV": 0.55, "interface_energy_J_per_m2": -0.73, "rough_electron_barriers_at_the_semiconductors_upper_and_lower_faces_from_the_field_in_its_middle_eV": [0.8, 0.34], "depth_of_the_deepest_atom_whose_bonding_differs_from_the_bulks_angstrom": 5.8, "k_mesh": [4, 4, 1], "largest_force_eV_per_angstrom": 0.099, "relaxation_settled": true, "thickest_mixed_layer_angstrom": 6.1, "contact_atoms": 46, "contact_atoms_over_3.6_angstrom_from_the_semiconductors": 17, "structure_from_the_learned_potential": {"lattice_angstrom": [[3.846, 5.44, 0.0], [-3.846, 5.44, 0.0], [-2.09, -1.276, 38.055]], "species": ["V", "V", "V", "V", "Pt", "Pt", "Si", "Pt", "Pt", "Si", "Si", "Pt", "Pt", "Pt", "Si", "Si", "Si", "Pt", "Si", "Pt", "Pt", "Si", "Si", "Si", "Si", "Si", "Si", "Si", "Si", "Si", "Si", "Si", "Si", "Si", "Si", "Si", "Si", "Si", "Si", "Si", "Si", "Si", "Si", "Si", "Si", "Si", "Si", "Si", "Si", "Si", "Si", "Si", "Si", "Si", "Si", "Si", "Pt", "Si", "Si", "Pt", "Pt", "Pt", "Si", "Si", "Si", "Pt", "Si", "Pt", "Pt", "Pt", "V", "V", "V", "V", "Pt", "Pt", "Pt", "Pt", "Pt", "Pt", "Pt", "Pt", "V", "V", "V", "V", "Pt", "Pt", "Pt", "Pt", "Pt", "Pt", "Pt", "Pt"], "cartesian_positions_angstrom": [[0.913, 8.387, -16.139], [-2.891, 8.398, -15.983], [-2.879, 5.784, -15.943], [0.895, 5.632, -15.924], [-1.147, 4.186, -14.554], [-0.95, 7.017, -14.441], [1.592, 7.453, -14.055], [-0.173, 9.64, -13.946], [-3.56, 7.296, -13.523], [1.21, 4.065, -13.665], [-2.164, 5.418, -12.837], [1.92, 5.99, -12.304], [1.246, 3.587, -11.088], [-0.772, 6.908, -11.502], [-0.099, 9.212, -11.465], [-0.772, 2.296, -11.116], [0.6, 5.657, -10.09], [-1.793, 4.364, -10.545], [-2.476, 6.93, -9.758], [-4.487, 5.563, -9.827], [1.149, 6.39, -7.924], [1.773, 8.627, -8.405], [-0.008, 4.144, -7.729], [1.83, 2.639, -7.724], [-0.263, 9.687, -7.853], [-1.984, 6.787, -5.759], [1.967, 6.769, -5.7], [-3.865, 5.389, -5.774], [-0.04, 5.486, -5.782], [0.0, 9.519, -3.846], [0.0, 4.08, -3.846], [1.923, 2.72, -3.846], [-1.923, 2.72, -3.846], [-1.923, 6.8, -1.923], [1.923, 6.8, -1.923], [-3.846, 5.44, -1.923], [0.0, 5.44, -1.923], [0.0, 9.519, 0.0], [0.0, 4.08, 0.0], [-1.923, 8.159, 0.0], [-1.923, 2.72, 0.0], [-1.923, 6.8, 1.923], [1.923, 6.8, 1.923], [-3.846, 5.44, 1.923], [0.0, 5.44, 1.923], [0.0, 9.519, 3.846], [0.0, 4.08, 3.846], [-1.923, 8.159, 3.846], [-1.923, 2.72, 3.846], [-2.026, 6.859, 5.725], [1.969, 6.699, 5.738], [-3.846, 5.296, 5.833], [-0.076, 5.492, 5.868], [1.308, 3.018, 7.478], [-0.985, 2.125, 7.742], [1.154, 0.544, 8.281], [-0.591, 4.554, 7.972], [0.694, 5.883, 9.465], [-0.355, 9.493, 7.977], [-1.142, 7.484, 9.283], [-2.449, 2.905, 9.332], [3.036, 5.756, 9.78], [1.008, 1.689, 10.863], [-1.103, 3.631, 11.129], [2.97, 3.69, 11.154], [-0.579, 5.874, 11.578], [1.801, 5.876, 12.058], [0.923, 8.173, 12.374], [0.907, 3.466, 12.421], [0.664, 0.047, 12.449], [-1.196, 4.442, 13.92], [-1.241, 7.154, 13.898], [-1.052, 1.69, 13.998], [2.73, 4.4, 14.02], [0.782, 8.458, 15.131], [0.792, 0.327, 15.194], [0.765, 3.088, 15.147], [0.75, 5.785, 15.106], [2.694, 4.418, 16.676], [-1.145, 1.694, 16.668], [-1.146, 4.414, 16.675], [-1.154, 7.143, 16.651], [0.774, 5.781, 18.001], [0.775, 8.49, 17.999], [0.775, 0.326, 18.009], [0.77, 3.065, 18.022], [2.678, 4.411, 19.371], [-1.14, 1.692, 19.359], [-1.136, 4.413, 19.372], [-1.159, 7.133, 19.328], [0.78, 5.759, 20.934], [0.775, 8.481, 20.82], [0.771, 0.331, 20.85], [0.766, 3.082, 20.989]]}, "structure_relaxed_in_r2scan": {"lattice_angstrom": [[3.846, 5.44, 0.0], [-3.846, 5.44, 0.0], [-2.164, -1.21, 38.062]], "species": ["V", "V", "V", "V", "Pt", "Pt", "Si", "Pt", "Pt", "Si", "Si", "Pt", "Pt", "Pt", "Si", "Si", "Si", "Pt", "Si", "Pt", "Pt", "Si", "Si", "Si", "Si", "Si", "Si", "Si", "Si", "Si", "Si", "Si", "Si", "Si", "Si", "Si", "Si", "Si", "Si", "Si", "Si", "Si", "Si", "Si", "Si", "Si", "Si", "Si", "Si", "Si", "Si", "Si", "Si", "Si", "Si", "Si", "Pt", "Si", "Si", "Pt", "Pt", "Pt", "Si", "Si", "Si", "Pt", "Si", "Pt", "Pt", "Pt", "V", "V", "V", "V", "Pt", "Pt", "Pt", "Pt", "Pt", "Pt", "Pt", "Pt", "V", "V", "V", "V", "Pt", "Pt", "Pt", "Pt", "Pt", "Pt", "Pt", "Pt"], "cartesian_positions_angstrom": [[1.023, 8.418, -16.076], [-2.808, 8.351, -15.917], [-2.816, 5.779, -15.822], [1.02, 5.618, -15.665], [-1.079, 4.215, -14.459], [-0.963, 7.024, -14.291], [1.497, 7.569, -13.93], [-0.122, 9.622, -13.847], [-3.65, 7.238, -13.522], [1.288, 3.928, -13.601], [-2.157, 5.449, -12.797], [1.851, 5.956, -12.329], [1.232, 3.543, -11.042], [-0.757, 6.855, -11.381], [-0.066, 9.134, -11.372], [-0.743, 2.213, -11.13], [0.659, 5.601, -10.036], [-1.731, 4.257, -10.544], [-2.5, 6.913, -9.714], [-4.516, 5.507, -9.832], [1.061, 6.359, -7.83], [1.769, 8.56, -8.398], [-0.057, 4.109, -7.688], [1.807, 2.645, -7.711], [-0.246, 9.648, -7.868], [-2.019, 6.807, -5.751], [1.957, 6.738, -5.671], [-3.873, 5.373, -5.791], [-0.095, 5.502, -5.755], [0.0, 9.519, -3.846], [0.0, 4.08, -3.846], [1.923, 2.72, -3.846], [-1.923, 2.72, -3.846], [-1.923, 6.8, -1.923], [1.923, 6.8, -1.923], [-3.846, 5.44, -1.923], [0.0, 5.44, -1.923], [0.0, 9.519, 0.0], [0.0, 4.08, 0.0], [-1.923, 8.159, 0.0], [-1.923, 2.72, 0.0], [-1.923, 6.8, 1.923], [1.923, 6.8, 1.923], [-3.846, 5.44, 1.923], [0.0, 5.44, 1.923], [0.0, 9.519, 3.846], [0.0, 4.08, 3.846], [-1.923, 8.159, 3.846], [-1.923, 2.72, 3.846], [-1.921, 6.786, 5.727], [1.976, 6.747, 5.739], [-3.794, 5.416, 5.669], [0.023, 5.438, 5.868], [1.476, 2.951, 7.363], [-1.189, 2.034, 7.876], [1.936, 0.301, 9.2], [-0.325, 4.403, 7.961], [0.754, 6.225, 9.43], [-0.388, 9.605, 7.577], [-1.498, 8.085, 9.552], [-2.673, 3.281, 9.172], [3.14, 5.609, 9.465], [0.407, 1.971, 10.685], [-1.249, 3.708, 11.298], [2.889, 4.185, 11.481], [-0.726, 6.031, 11.373], [1.042, 5.923, 12.894], [0.785, 8.39, 12.576], [0.852, 3.356, 12.626], [0.605, 0.444, 12.526], [-1.188, 4.552, 13.957], [-1.185, 7.147, 14.022], [-1.062, 1.846, 14.122], [2.76, 4.48, 14.087], [0.79, 8.568, 15.294], [0.782, 0.409, 15.274], [0.814, 3.127, 15.317], [0.783, 5.86, 15.283], [2.708, 4.487, 16.798], [-1.138, 1.754, 16.771], [-1.124, 4.489, 16.775], [-1.123, 7.205, 16.76], [0.794, 5.873, 18.162], [0.805, 8.528, 18.106], [0.802, 0.4, 18.131], [0.781, 3.12, 18.111], [2.699, 4.473, 19.492], [-1.098, 1.744, 19.468], [-1.11, 4.476, 19.47], [-1.142, 7.197, 19.443], [0.771, 5.815, 21.027], [0.817, 8.533, 20.926], [0.805, 0.405, 20.994], [0.766, 3.152, 21.122]]}}], "notes_on_the_results": {"notes": ["in all of its cells the two crystals have mixed, so the interface isn't abrupt: the barrier there is that of the mixed layer found, and not of the contact's own crystal and face, and the interface energy includes the heat of that reaction, as far as this thin cell and short search let it go", "the search could add or remove atoms at the chemical potentials given, as if from a reservoir, and the interface energy includes what that gained; had the two crystals been their only source, with pure elements left over, the same cells would give 0.14 J/m², or less if those elements reacted in turn"]}, "run_times": ["structure search with the learned potential PET-MAD, 2 runs (94 to 144 atoms): 537 to 804 s each on 16 vCPUs (AMD EPYC).", "r²SCAN relaxation in our DFT code, 2 runs (94 to 144 atoms): 145 to 263 s each on 16 vCPUs (AMD EPYC).", "r²SCAN single point in our DFT code (144 atoms): 901 s on 16 vCPUs (AMD EPYC).", "r²SCAN single point in our DFT code (94 atoms): 110 s on 16 vCPUs (AMD EPYC)."]}